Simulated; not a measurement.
{"formula": "K3AgCd2F9", "space_group": "P-3m1", "property": "Bader charges", "method": {"name": "r²SCAN, with Bader's analysis of the density", "program": "our DFT code", "known_error": "In our tests on over 100 crystals, our DFT code's and VASP's mean charges of an element differed by 0.01 e in the median, and by about 0.3 e at most, in perchlorates, where our DFT code's match a calculation with all the electrons."}, "notes": ["A Bader charge is not an oxidation state: in a salt it's usually smaller, and in an alloy it also counts how the atoms share the space.", "Our own script averages the atoms' charges, and gives any maximum of the density on a bond between two like atoms of a non-metal or metalloid to those atoms.", "Electrons between the atoms, as in an electride, count as an atom's unless the density has a maximum there.", "The remaining notes are on the crystal's structure and ground state.", "Without a U, r²SCAN can turn an insulating oxide or halide with moments into a metal.", "r²SCAN can give a metal moments that are too large, or that the real one lacks, and can choose the wrong order."], "caution": "The crystal's structure or ground state is in some doubt; see the notes after the results.", "structure": {"cell": {"a": 6.175, "c": 7.588}, "sites": [["K", "1a", 0, 0, 0], ["K", "2d", "1/3", "2/3", 0.3474], ["Ag", "1b", 0, 0, 0.5], ["Cd", "2d", "1/3", "2/3", 0.8342], ["F", "3e", 0.5, 0, 0], ["F", "6i", 0.1685, 0.8315, 0.6641]], "relaxed_in": "r²SCAN", "starting_structure": "a calculated one from the Alexandria database"}, "values": {"mean_charges_e": {"K": 0.92, "Ag": 1.22, "Cd": 1.5, "F": -0.77}, "mean_basin_volumes_Å3": {"K": 21.2, "Ag": 14.5, "Cd": 13.5, "F": 16.2}}, "ground_state": {"method": "r²SCAN", "program": "our DFT code", "energy_above_hull_meV_per_atom": 47, "magnetic_order": "ferromagnetic", "kind_of_order_is_decided_in_this_method": false}, "notes_on_the_results": {"notes": ["The remaining notes are on the crystal's structure and ground state.", "The magnetic order is undecided, since the lowest states are too close to rank with confidence.", "The Ag ions lie on a symmetry axis and, by a rough count from the net moment, may have their d level partly filled. Uniform strains that split it led to no clearly lower state, but no run started from a Jahn–Teller distortion that alternates from ion to ion. So r²SCAN could have missed a gap that needs such a distortion, or an order of the orbitals or charges.", "The ground state's Fermi level lies about 0.2 eV below a gap of about 2.6 eV, with 1 hole between them for every 15 atoms."]}, "run_times": {"this_property": ["Our DFT code, r²SCAN single point with Bader charges (15 atoms, 486 k-points, spin-polarised): 45 s on 16 vCPUs (Intel Xeon)."]}}